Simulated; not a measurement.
{"formula": "RhIr3Al4", "space_group": "I4/mmm", "property": "electric field gradients and quadrupole couplings", "method": {"name": "r²SCAN", "program": "dft", "known_error": "These runs use's own PAW data, which differ from the ground state's."}, "notes": ["The gradients are for atoms at rest. Vzz is the tensor's principal value of largest size. A coupling is the size of eQVzz/h, for the isotope's tabulated quadrupole moment Q (Stone, IAEA, INDC(NDS)-0833, 2021). A site's number counts its element's sites in the structure's order.", "Spin–orbit coupling is left out, which can move the gradients at and beside Ir. In our tests it moved some heavy elements' by next to nothing, and Bi's in Bi₂Se₃ by over half."], "caution": "Some of these results are doubtful; see the notes after them.", "structure": {"cell": {"a": 4.23, "c": 11.949}, "sites": [["Rh", "2a", 0, 0, 0], ["Ir", "2b", 0, 0, 0.5], ["Ir", "4e", 0, 0, 0.2501], ["Al", "8g", 0, 0.5, 0.1242]], "relaxed_in": "r²SCAN", "starting_structure": "a calculated one from the Alexandria database"}, "values": {"sites": {"Rh": {"Vzz_1e21_V_per_m2": 0.62, "asymmetry": 0.0}, "Ir1": {"Vzz_1e21_V_per_m2": 0.12, "asymmetry": 0.0, "Vzz_axis": "along c", "isotope": "191Ir", "quadrupole_coupling_size_MHz": 2.36, "highest_NQR_line_MHz": 1.18}, "Ir2": {"Vzz_1e21_V_per_m2": -1.67, "asymmetry": 0.0, "Vzz_axis": "along c", "isotope": "191Ir", "quadrupole_coupling_size_MHz": 33.0, "highest_NQR_line_MHz": 16.5}, "Al": {"Vzz_1e21_V_per_m2": 0.24, "asymmetry": 0.94, "isotope": "27Al", "quadrupole_coupling_size_MHz": 0.835, "highest_NQR_line_MHz": 0.223}}}, "ground_state": {"method": "r²SCAN", "program": "dft", "energy_above_hull_meV_per_atom": 2, "magnetic_order": "none"}, "notes_on_the_results": {"notes": ["At Ir1, a coarser mesh of k-points changes the gradient by 7%.", "By Löwdin's projections in the DFT code, Ir1's d orbitals hold 8.23 electrons, and dxy + dx²−y² − (dxz + dyz)/2 − dz² is +0.03, with z along the axis of Vzz; Ir2's d orbitals hold 8.19 electrons, and dxy + dx²−y² − (dxz + dyz)/2 − dz² is −0.02, with z along the axis of Vzz. These counts move charge from anions to cations, so they compare only between sites with like neighbours, and to about 0.03 electron. A positive imbalance makes Vzz more positive, but uneven p orbitals, which aren't counted, often outweigh it.", "The gradient at Ir1 and Ir2 is less sure than the known error says.", "At Rh and Al, a coarser mesh of k-points may change the gradient by up to a quarter, or by 0.04 × 10²¹ V/m² where it is small.", "Where the asymmetry is near 1, Vzz's sign and axis say little."]}, "run_times": {"this_property": ["r²SCAN single point with electric field gradients (8 atoms, 4,000 k-points): 84 s on 4 vCPUs (Intel Xeon).", "r²SCAN single point with electric field gradients on a coarser k-mesh as a check (8 atoms, 1,728 k-points): 20 s on 4 vCPUs (Intel Xeon).", "r²SCAN single point (8 atoms, 864 k-points): 14 s on 4 vCPUs (AMD EPYC).", "Together these used 7.9 vCPU-minutes."]}}